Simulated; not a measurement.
{"formula": "AgAuZn", "space_group": "Imm2", "property": "electric field gradients and quadrupole couplings", "method": {"name": "r²SCAN", "program": "dft", "known_error": "These runs use's own PAW data, which differ from the ground state's."}, "notes": ["The gradients are for atoms at rest. Vzz is the tensor's principal value of largest size. A coupling is the size of eQVzz/h, for the isotope's tabulated quadrupole moment Q (Stone, IAEA, INDC(NDS)-0833, 2021).", "Spin–orbit coupling is left out, which can move the gradients at and beside Au. In our tests it moved some heavy elements' by next to nothing, and Bi's in Bi₂Se₃ by over half."], "caution": "Some of these results are doubtful; see the notes after them.", "structure": {"cell": {"a": 3.02, "b": 3.394, "c": 9.488}, "sites": [["Ag", "2a", 0, 0, 0], ["Au", "2a", 0, 0, 0.3108], ["Zn", "2a", 0, 0, 0.6611]], "relaxed_in": "r²SCAN", "starting_structure": "a calculated one from the Alexandria database"}, "values": {"sites": {"Ag": {"Vzz_1e21_V_per_m2": -1.98, "asymmetry": 0.7}, "Au": {"Vzz_1e21_V_per_m2": 6.58, "asymmetry": 0.15, "Vzz_axis": "along b", "isotope": "197Au", "quadrupole_coupling_size_MHz": 87.1, "highest_NQR_line_MHz": 43.7}, "Zn": {"Vzz_1e21_V_per_m2": 1.2, "asymmetry": 0.23, "isotope": "67Zn", "quadrupole_coupling_size_MHz": 3.55, "highest_NQR_line_MHz": 1.05}}}, "ground_state": {"method": "r²SCAN", "program": "dft", "energy_above_hull_meV_per_atom": 43, "magnetic_order": "none"}, "notes_on_the_results": {"notes": ["By Löwdin's projections in the DFT code, Au's d orbitals hold 9.80 electrons, and dxy + dx²−y² − (dxz + dyz)/2 − dz² is 0.00, with z along the axis of Vzz. These counts move charge from anions to cations, so they compare only between sites with like neighbours, and to about 0.03 electron. A positive imbalance makes Vzz more positive, but uneven p orbitals, which aren't counted, often outweigh it.", "The gradient at Au is less sure than the known error says. Those of linear gold(I) were 11 to 38% too small, and those of square-planar gold(III) up to 1.9 mm/s off, most of all where the measured one is near zero.", "At Ag and Zn, a coarser mesh of k-points may change the gradient by up to a quarter, or by 0.04 × 10²¹ V/m² where it is small.", "The remaining notes are on the crystal's structure and ground state.", "The crystal lies 43 meV per atom above another structure of this formula, one built by analogy with a form of CeAuZn, in space group P6_3/mmc."]}, "run_times": {"this_property": ["r²SCAN single point with electric field gradients (3 atoms, 21,168 k-points): 5.9 min on 4 vCPUs (Intel Xeon).", "r²SCAN single point with electric field gradients on a coarser k-mesh as a check (3 atoms, 9,000 k-points): 54 s on 4 vCPUs (Intel Xeon).", "r²SCAN single point (3 atoms, 4,500 k-points): 63 s on 4 vCPUs (Intel Xeon).", "Together these used 31 vCPU-minutes."]}}